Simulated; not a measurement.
{"formula": "Ti2TaPd9", "space_group": "P4/mmm", "property": "orbital make-up of the electronic states", "method": {"name": "r²SCAN, with Löwdin's projections of the states", "program": "our DFT code", "known_error": "In our tests on 61 crystals, our DFT code and VASP agreed within 0.05 eV on a centre and 1 point on a share nine times in ten, but another choice of orbitals often changes a share by 10 to 60% of itself, and typically moves a centre by 0.1 eV, or by 0.3 for an early metal's d and 0.7 for a metal's p."}, "notes": ["Our DFT code projects the states on free atoms' orbitals, made orthogonal by Löwdin's method, and our own script averages over energy, so counts and shares are approximate.", "A shell's centre is the mean energy of the middle 80% of its filled states, over all its element's atoms, and its marks are the means around their 10% and 90% points. Its count includes its share of the bonds, so a formally empty shell has one too.", "Energies are from the Fermi level, and states are counted down to −12 eV, or −17 for Ti 3d and Ta 5d. A shell may have gaps between its marks, so its centre is a mean and needn't be a level. Weight in a distant band can pull a mark far out, and the centre too.", "Densities of states are of both spins, and are converged to about 5%, except beside narrow peaks and in dips. Those at the Fermi level are averaged over about 0.1 eV, so beside a steep edge they take in its tail.", "The rest of the states lies in shells that aren't named, such as most elements' outer s, or in no orbital, as between the atoms. Most metals' empty p shells aren't projected on, so their neighbours' counts and shares take in part of that weight.", "These states are calculated without spin–orbit coupling, which would split Ta 5d.", "The remaining notes are on the crystal's structure and ground state.", "r²SCAN can give a metal moments that are too large, or that the real one lacks, and can choose the wrong order."], "structure": {"cell": {"a": 3.915, "c": 11.722}, "sites": [["Ti", "2g", 0, 0, 0.339], ["Ta", "1a", 0, 0, 0], ["Pd", "1c", 0.5, 0.5, 0], ["Pd", "2e", 0, 0.5, 0.5], ["Pd", "2h", 0.5, 0.5, 0.3321], ["Pd", "4i", 0, 0.5, 0.1655]], "relaxed_in": "r²SCAN", "starting_structure": "a calculated one from the Alexandria database"}, "values": {"filled_shells": {"Ti 3d": {"electrons_per_atom": 2.7, "centre_eV": -2.84, "lower_mark_eV": -5.6, "upper_mark_eV": -0.2}, "Ta 5d": {"electrons_per_atom": 3.7, "centre_eV": -4.04, "lower_mark_eV": -6.3, "upper_mark_eV": -1.1}, "Pd 4d": {"electrons_per_atom": 9.2, "centre_eV": -3.97, "lower_mark_eV": -5.8, "upper_mark_eV": -2.0}}, "states_at_the_fermi_level_per_eV_per_atom": 0.64, "mean_states_per_eV_per_atom_in_ranges_from_the_fermi_level": {"−1.5 to 0 eV": 0.4, "−0.3 to 0 eV": 0.37, "0 to 0.3 eV": 1.08, "0 to 1.5 eV": 1.31}, "shares_at_the_fermi_level_percent": {"Ti 3d": 56, "Pd 4d": 19, "Ta 5d": 15, "the rest": 10}, "states_at_the_fermi_level_per_eV_per_atom_of_its_element": {"Ti 3d": 2.14, "Ta 5d": 1.18, "Pd 4d": 0.16}}, "ground_state": {"method": "r²SCAN", "program": "our DFT code", "energy_above_hull_meV_per_atom": 51, "magnetic_order": "antiferromagnetic"}, "notes_on_the_results": {"notes": ["Within 1.5 eV of the Fermi level the density of states, per eV and atom and averaged over about 0.1 eV, is highest (2.03) at +0.60 eV. It stays above half of that from +0.12 to +1.08 eV. Within 1.5 eV of the Fermi level it is lowest (0.067) at −0.50 eV."]}, "run_times": {"this_property": ["Our DFT code, r²SCAN single point with density of states (24 atoms, 7×7×7 k-mesh, 12×12×12 k-mesh for the density of states, spin-polarised): 4.3 min on 16 vCPUs (AMD EPYC)."]}}